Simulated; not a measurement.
{"formula": "Nd2ReC2", "space_group": "Pnma", "property": "plasma frequency and Fermi velocity", "method": {"name": "r²SCAN", "program": "Our DFT code and BoltzTraP2 26.3.1", "known_error": "In our tests on 28 metals, its plasma frequencies missed the measured ones by 13% in the median and were mostly too high, most of all in the magnets Fe and FeSn, at 1.7 and 2.6 times the measured."}, "notes": ["BoltzTraP2 interpolated the bands from 4662 irreducible k-points. The sums over the Fermi surface are at 300 K, without spin–orbit coupling. The plasma frequency is Drude's, unscreened. All electrons are taken to have one mean free path λ, which isn't calculated. Correlations that make electrons heavier are left out.", "The remaining notes are on the crystal's structure and ground state.", "Nd is calculated as trivalent, with its 4f electrons held in the core, so their moment and levels are left out. Its PAW file is pslibrary's, regenerated with an added f projector that was set by agreement with VASP.", "The ground state's values with spin–orbit coupling are our DFT code's without it, plus the changes that VASP finds in r²SCAN, since our DFT code can't add it with our PAW files that hold 4f electrons in the core."], "values": {"plasma_frequency_eV": 2.4, "rms_fermi_velocity_1e5_m_per_s": 3.27, "resistivity_times_mean_free_path_1e-16_ohm_m2": 30.5, "lowest_plasma_frequency_eV": 1.96, "highest_plasma_frequency_eV": 2.78, "resistivity_times_mean_free_path_along_best_axis_1e-16_ohm_m2": 24.9, "resistivity_times_mean_free_path_along_worst_axis_1e-16_ohm_m2": 40.2}, "structure": {"cell": {"a": 6.696, "b": 5.358, "c": 10.222}, "sites": [["Nd", "4c", 0.0268, 0.25, 0.2129], ["Nd", "4c", 0.1883, 0.25, 0.5508], ["Re", "4c", 0.2304, 0.25, 0.8568], ["C", "4c", 0.3106, 0.25, 0.035], ["C", "4c", 0.466, 0.25, 0.7418]], "relaxed_in": "r²SCAN", "starting_structure": "a calculated one from the Materials Project"}, "ground_state": {"method": "r²SCAN", "program": "our DFT code", "energy_above_hull_meV_per_atom": 0, "magnetic_order_without_4f_moments": "none"}, "notes_on_the_results": {"notes": ["The plasma frequency is 2.78 eV along a, 2.39 along b and 1.96 along c, with a root mean square of 2.40. On their own k-mesh, these sums have 0.38 states per eV and atom at the Fermi level.", "The resistivity times λ is 24.9 × 10⁻¹⁶ Ω m² along a, 29.9 along b and 40.2 along c, with a harmonic mean of 30.5."]}, "run_times": {"this_property": ["Our DFT code, r²SCAN single point with band energies, 16 runs (20 atoms, 120 k-points): from 17 s (bands at 48 k-points) to 91 s (bands at 875 k-points) on 16 vCPUs (AMD EPYC), summing to 14 min.", "BoltzTraP2, band interpolation and Boltzmann transport, 5 runs (20 atoms, 7 bands): from 3 s (48 irreducible k-points) to 20 s (1,750 irreducible k-points) on 4 vCPUs (AMD EPYC), summing to 34 s.", "BoltzTraP2, band interpolation and Boltzmann transport (20 atoms, 7 bands, 4,662 irreducible k-points): 86 s on 32 vCPUs (AMD EPYC).", "Together these used 4.6 vCPU-hours."]}}